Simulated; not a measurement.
{"formula": "LiMnH3", "space_group": "Pmmn", "property": "magnetic ground state among collinear orders", "method": {"name": "r²SCAN", "program": "dft", "known_error": "On metals of V to Ni other than oxides and halides in our tests, it told rightly whether a magnet has a net moment or is an antiferromagnet in 82 of 96, made strong magnets' net moments 14% too large on average, and gave moments to 13 of 22 that have no magnetic order. Its competing phases and elements may have used any of our builds. Put on one zero, their energies agreed within 0.13 meV per atom in nine of ten, but about one magnetic run in fifty ended in another state."}, "notes": ["The moments are spins alone, and a site's is that within a sphere whose radius is about 0.4 of its atom's shortest bond.", "A label such as H2 counts that element's sites, in the structure's order.", "Moments that are too large can reverse the polarisation's sign, as they do in iron.", "In our tests r²SCAN made most magnetic metals' net moments too large, a few by over half. A weak moment can be several times too large, and even a large one may not be real."], "caution": "Some of these results are doubtful; see the notes after them.", "values": {"magnetic_order": "ferromagnetic", "kind_of_order_is_decided_in_this_method": false, "net_moment_μB_per_formula_unit": 3.0, "magnetisation_T": 0.98, "site_moments_μB": {"Mn": 2.5, "H2": -0.04}, "spin_polarisation_at_fermi_level_percent": -76, "list_of_orders": [{"order": "parallel spins", "energy_meV_per_magnetic_atom": 0}, {"order": "spins opposed in none of the Mn–Mn pairs at 2.84 Å, all at 5.25 Å and all at 5.52 Å", "energy_meV_per_magnetic_atom": 2.9}, {"order": "spins opposed in 1/4 of the Mn–Mn pairs at 2.84 Å, 3/4 at 5.25 Å and all at 5.52 Å", "energy_meV_per_magnetic_atom": 67}, {"order": "spins opposed in half of the Mn–Mn pairs at 2.84 Å, half at 5.25 Å and none at 5.52 Å", "energy_meV_per_magnetic_atom": 132}, {"order": "spins opposed in all of the Mn–Mn pairs at 2.84 Å, none at 5.25 Å and all at 5.52 Å", "energy_meV_per_magnetic_atom": 308}]}, "structure": {"origin_choice": 2, "cell": {"a": 2.867, "b": 4.479, "c": 5.527}, "sites": [["Li", "2a", 0.25, 0.25, 0.1096], ["Mn", "2b", 0.25, 0.75, 0.4094], ["H", "2b", 0.25, 0.75, 0.0966], ["H", "4e", 0.25, 0.0133, 0.6468]], "relaxed_in": "r²SCAN", "starting_structure": "a calculated one from the Alexandria database"}, "ground_state": {"method": "r²SCAN", "program": "dft", "energy_above_hull_meV_per_atom": 0}, "notes_on_the_results": {"notes": ["By their coarse meshes of k-points, the list's energies can be several meV off.", "The polarisation is averaged over about 0.1 eV, and is negative since it favours the minority spin.", "The magnetic order is undecided, since the lowest states are too close to rank with confidence. One of them has opposed spins and no net moment, and the values are for another.", "This is the lowest state found from 17 collinear starts. The list's distances and energies, per Mn, are from rougher runs with fewer k-points, on the structure relaxed from parallel spins. With the two compared states relaxed and with the full k-points, the best other state lies 2.6 meV per Mn higher. The list leaves out further states, from +132 up."]}}